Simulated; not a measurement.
{"formula": "Ba2Mn3Sb2O2", "space_group": "I4/mmm", "property": "dilute substitutional solute", "of": {"solute": "Cu"}, "method": {"name": "r²SCAN supercell, relaxed in a fixed cell and corrected for its strain", "program": "dft", "known_error": "In pure non-magnetic metals, plain r²SCAN missed 22 measured heats of solution by 0.13 eV on average and up to 0.5, 32 changes of volume by 0.6 Å³ and up to 3.8, with transition metals' the worst, and 18 bindings with a vacancy by 0.07 eV and up to 0.2, and all three heats at saturation were 0.3 to 0.7 eV too high; no compound was checked; no magnet was checked in this functional."}, "notes": ["An element's sites are numbered in the order in which the structure lists them.", "The values leave out spin–orbit coupling.", "The remaining notes are on the crystal's structure and ground state.", "r²SCAN can give a metal moments that are too large, or that the real one lacks, and can choose the wrong order.", "r²SCAN's large moments on Mn made several metals' volumes over 5% too large in our tests."], "caution": "Some of these results are doubtful; see the notes after them.", "values": {"replaces": "Mn", "site": ["Mn", "4d", 0, 0.5, 0.25], "heat_of_solution_from_its_element_eV": 0.12, "chemical_potential_of_the_replaced_atom_for_that_heat_from_its_element_eV": -0.07, "heat_of_solution_at_saturation_eV": 0.33, "change_of_volume_Å3_per_solute_atom": -9.4}, "structure": {"cell": {"a": 4.337, "c": 20.983}, "sites": [["Ba", "4e", 0, 0, 0.4176], ["Mn", "2a", 0, 0, 0], ["Mn", "4d", 0, 0.5, 0.25], ["Sb", "4e", 0, 0, 0.1706], ["O", "4c", 0, 0.5, 0]], "relaxed_in": "r²SCAN", "starting_structure": "a calculated one from the Materials Project"}, "ground_state": {"method": "r²SCAN", "program": "dft", "energy_above_hull_meV_per_atom": 9, "magnetic_order": "antiferromagnetic"}, "notes_on_the_results": {"notes": ["One atom of Cu took the place of one of Mn or Sb or Ba or O in an antiferromagnetic supercell of 90 atoms that repeats every 9.7 Å, and the atoms were relaxed in the fixed cell. Each of six unlike sites was calculated.", "Its heat of solution on Mn2 is 0.12 eV, counted from fcc Cu (space group Fm-3m). That is for the growth of the host that favours the solute most, with a chemical potential, counted from the element at 0 K, of −0.07 eV for Mn, in equilibrium with solid Ba₂Mn₂Sb₂O from the Materials Project, solid MnO from our own calculations, solid Ba₂Mn₂O₅ from our own calculations and solid BaMn₂Sb₂ from the Materials Project. The heat would be 1.28 eV on Mn1, 1.72 eV on Sb, 1.99 eV on Ba, 3.02 eV on O and 3.05 eV on O, in the growth that favours each. So those differences needn't be site preferences. The Cu prefers the site of Mn2 to that of Sb by 1.74 eV where the host is grown poorest in Mn or Ba, and the site of Mn2 to that of Sb by 1.52 eV where it is poorest in Sb or O. At saturation the heat on Mn2 is 0.33 eV, with chemical potentials, counted from the elements at 0 K, of −0.21 eV for Cu and −0.07 eV for Mn, in equilibrium with solid Ba₂Mn₂Sb₂O from the Materials Project, solid MnO from our own calculations, solid Mn₂Cu from our own calculations, solid Ba₂Mn₂O₅ from our own calculations and solid BaMn₂Sb₂ from the Materials Project. That heat depends on how stable solid MnO, solid Mn₂Cu and solid Ba₂Mn₂O₅ really are, for which only a predicted structure was used. The higher the heat at saturation, the less dissolves.", "With the Cu on Mn2, relaxing moves the nearest atoms: 4 Sb by 0.02 Å inwards; 4 Mn by 0.02 Å inwards. The Cu stays on the site, and as nearest neighbours has 4 Sb at 2.71 Å and 4 Mn at 3.04 Å. By the cell's stress and the host's bulk modulus, each atom of Cu would shrink the crystal by 9.4 Å³, or 43% of a mean atom's volume. The Cu itself has next to no moment. The cell has a net moment of 5.00 μB.", "On Mn1 the Cu would change the volume by +0.3 Å³, and has 4 O at 2.05 to 2.52 Å. On Sb it would change the volume by −14.8 Å³, and has 4 Mn at 2.55 Å. On Ba it would change the volume by +2.1 Å³, ends 1.54 Å off the site, and has 1 O at 2.03 Å. On O it would change the volume by +16.4 Å³, and has 2 Mn at 2.42 Å.", "No site between the atoms was calculated. Each cell was relaxed again after the Cu had been pushed 0.3 Å off its place, so that no symmetry could hold it. That gained no more than 0.02 eV. A lower form may still have been missed. Zero-point motion and the entropy of vibrations are left out.", "Only the neutral solute was calculated. The host's bands only touch or overlap slightly, so the real crystal may have a gap, and a charged solute may then cost less.", "The remaining notes are on the crystal's structure and ground state.", "In its magnetic order, a distortion shifts atoms by up to 0.01 Å, which is averaged out in the structure that is given.", "The ground state's bands, in r²SCAN, touch or overlap only slightly, and that functional can close a real gap."]}, "run_times": {"this_property": ["Choice of a supercell: 2 s on 16 vCPUs (AMD EPYC).", "r²SCAN single point, 18 runs (spin-polarised): from 64 s (18 atoms, 450 k-points) to 13 min (90 atoms, 90 k-points) on 16 vCPUs, summing to 61 min.", "r²SCAN single point, 3 runs (90 atoms, 90 k-points, spin-polarised): 7.4 to 17 min each on 32 vCPUs, summing to 38 min.", "r²SCAN relaxation in a fixed cell, 18 runs (90 atoms, 9 k-points, spin-polarised): from 93 s (5 steps) to 12 min (14 steps) on 16 vCPUs, summing to 78 min.", "Together these used 57 vCPU-hours.", "Its runs, timed or not, include those on the perfect crystal, but not any shared ones behind its elements' energies and its competing phases."]}}